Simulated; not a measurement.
{"material": "amorphous SiO₂/largely crystalline HfO₂ with an oxide layer of Al, at 3.6×10¹⁴ cations/cm²", "family": "thinner and thicker dipole layers between amorphous silica and largely crystalline hafnia", "design": {"dopant": "Al", "codopant": null, "share": 50, "cations": 4}, "added_cations_1e14_per_cm2": {"Al": 3.63}, "method": "Learned potentials made this structure. NEP89 quenched the two films, and PET-MAD relaxed them, and then, with every mass set to 25 u, melted the middle of the stack at 5000 K, held it at 3200 K for 4.5 ps, cooled it to 1400 K in 9 ps and then to 100 K, and relaxed it. r²SCAN at 500 eV (PAW, Γ point, dipole correction) then relaxed it for up to 12 steps, towards 0.12 eV/Å. Atoms tagged 0 stayed where the potentials put them, and those tagged 2 moved as one body. The undoped stacks' and crystalline oxides' values were calculated beforehand in the DFT code, with the same PAW files. A threshold shift is the vacuum step of a blank, which is the same stack with a layer of HfO₂, less this stack's. The blank's layer has as many cations as this one. What HSE06 adds to the blank is taken from a blank with eight. No cell was tested for whether bonds still join the silica to the hafnia.", "check_against_measurements": "At this dose the method failed its check. With La, Al and Y, mean shifts from the blank were 0.165 V off, where predicting no shift gives 0.166, though the three came out in the measured order. From the stack with no layer, which wasn't the check's zero, they were 0.05 V off. The measured values were interpolated or scaled from other doses, and the other elements and quantities are unchecked at this one. Measured with Al alone, in other stacks: +40 mV for each 10¹⁴/cm² (Suarez-Segovia et al., IEEE Electron Device Letters), and +0.12 V for 0.56 nm of its oxide (Zheng et al., IEEE Transactions on Electron Devices, 2022).", "limits": "There is no silicon channel, gate metal or fixed charge, and the layer was put at the interface by hand. The potentials have no explicit long-range electrostatics. PET-MAD's energies favour large dipoles more than r²SCAN's do, so it probably exaggerates differences between layers. The slab's free faces can set its gap. The melt's height is fixed by an assumed volume for each oxide, which the added thickness mostly repeats.", "note": "This is one small glass. Its step scatters from glass to glass by 0.6 to 1.2 V, depending on the layer, so only the mean of many is a prediction. A state's shares are as the DFT code divides it among the atoms, and another division would give other shares.", "zero_of_the_shifts": "The blank only adds HfO₂ to HfO₂, which should shift nothing, yet its vacuum step lies 0.21 ± 0.05 V from that of the stack with no layer, for an unknown cause. So the zero of these shifts is unsure by about that much, and those from the blank were mostly more negative than the measured ones.", "threshold_shift_of_all_cells_V": {"mean": 0.254, "standard_error": 0.081, "cells": 128, "mean_from_the_stack_with_no_layer": 0.468}, "r2SCAN": {"vacuum_step_hafnia_less_silica_eV": -2.941, "slab_gap_eV": 3.295, "highest_filled_state_shares": {"O": 0.96, "Si": 0.04, "Hf": 0.0, "Al": 0.0}, "lowest_empty_state_shares": {"O": 0.4, "Si": 0.0, "Hf": 0.6, "Al": 0.0}, "threshold_shift_V": 2.256, "largest_force_left_eV_per_angstrom": 0.079, "dopants": {"Al": {"effective_coordination_number": 4.53, "oxygen_bond_angstrom": 1.834, "share_of_its_oxygens_on_Si": 0.32, "share_of_its_oxygens_on_Hf": 0.79}}, "Si_O_Si_bridges": 41, "oxygens_on_one_Si": 14, "O_O_bonds": 0}, "structure_from_the_learned_potentials": {"cell_angstrom": [10.5, 10.5, 28.0], "elements": "O O O Si O Si Si Si O O O O O O Si O Si Si O O O O O O Si O Si O O Si Si Si O Si O O O Si Si O O O O O O O O Si O O O Si O Si O O O O O O Si O Si O Si O Si O Si O Si O O O O O O O Hf O O O O O O Hf Hf Hf O Hf O Hf O O Hf O O O O O O O O O O Hf O O Hf O O O O Hf O Hf Hf O O O O Hf O Hf O O Hf O O O Hf Hf O O Hf Hf Hf Hf O Hf Hf O O Hf Al O Al O O O Al O Al O", "tags": "1010001111111110011110001100010101011111001110111010111000000010011100001121121121221222111112221212112112221122111122222121122111112122222122211111111111", "positions_angstrom": [[6.731, 7.488, 11.44], [4.009, 0.845, 6.018], [2.425, 1.918, 10.101], [4.506, 9.771, 6.132], [3.148, 3.468, 6.485], [2.521, 4.906, 7.081], [3.34, 5.12, 10.135], [9.175, 2.946, 9.512], [4.88, 9.688, 12.7], [8.72, 5.914, 10.8], [0.933, 0.398, 11.572], [10.393, 4.784, 12.736], [1.97, 5.085, 11.026], [8.975, 6.226, 14.761], [4.611, 10.201, 11.195], [4.399, 2.02, 8.378], [7.486, 9.611, 6.324], [3.986, 2.254, 9.962], [1.524, 8.825, 12.931], [3.13, 9.636, 10.831], [4.504, 8.331, 15.022], [7.993, 0.663, 6.183], [10.472, 0.589, 6.567], [8.596, 8.468, 5.91], [4.448, 9.799, 14.266], [6.341, 5.153, 10.428], [9.773, 7.464, 6.466], [3.448, 8.718, 5.421], [9.188, 4.302, 8.595], [1.637, 9.408, 11.442], [3.411, 1.947, 7.08], [7.681, 4.685, 11.202], [0.634, 7.739, 5.576], [1.225, 1.941, 11.157], [2.069, 1.305, 7.738], [9.155, 7.778, 12.596], [2.19, 5.203, 13.822], [8.361, 7.432, 11.231], [1.449, 4.536, 12.511], [8.024, 3.228, 10.587], [2.666, 6.396, 6.373], [0.243, 10.16, 8.963], [8.841, 8.522, 10.13], [4.171, 3.768, 10.432], [1.636, 2.895, 12.412], [9.349, 5.873, 6.393], [5.712, 9.732, 10.107], [8.72, 7.712, 14.139], [0.916, 8.304, 10.468], [8.902, 1.745, 8.461], [4.729, 1.311, 11.041], [9.834, 4.478, 7.106], [4.144, 6.386, 10.783], [9.387, 1.712, 14.805], [10.493, 2.6, 10.35], [1.863, 9.152, 7.262], [10.144, 7.732, 8.042], [6.03, 9.548, 5.551], [9.42, 3.087, 6.301], [0.948, 4.583, 7.255], [9.185, 1.55, 6.861], [3.348, 5.159, 8.439], [5.716, 6.634, 10.471], [7.209, 9.273, 7.887], [2.166, 7.961, 6.147], [9.358, 3.404, 15.06], [10.272, 8.654, 9.379], [7.617, 4.585, 12.806], [1.078, 0.036, 7.623], [4.611, 9.432, 7.73], [5.838, 8.989, 8.685], [5.655, 7.423, 9.073], [3.156, 4.334, 18.753], [5.696, 2.437, 17.051], [1.758, 4.278, 22.526], [8.229, 1.162, 13.827], [0.308, 1.04, 14.516], [4.197, 0.768, 22.576], [7.39, 10.238, 15.002], [5.552, 0.323, 14.894], [1.793, 2.531, 20.57], [0.659, 0.706, 18.983], [1.757, 0.778, 22.523], [7.01, 7.772, 22.527], [8.443, 0.99, 18.651], [5.634, 4.272, 21.053], [0.386, 4.274, 21.051], [8.303, 6.021, 22.151], [7.281, 8.426, 14.241], [7.084, 2.435, 18.503], [3.014, 10.464, 14.547], [2.08, 6.043, 18.375], [5.866, 4.259, 18.933], [4.2, 4.27, 22.577], [5.634, 0.77, 21.054], [9.447, 0.773, 22.579], [8.896, 6.457, 17.57], [1.795, 9.522, 20.569], [8.814, 0.922, 16.183], [9.45, 4.272, 22.576], [1.499, 7.787, 15.55], [0.794, 7.722, 18.722], [9.766, 2.525, 20.761], [6.585, 9.271, 16.775], [3.325, 7.701, 18.314], [8.301, 9.52, 22.152], [9.771, 9.526, 20.763], [4.518, 2.52, 20.763], [7.376, 9.662, 18.533], [0.576, 4.361, 18.845], [7.044, 6.023, 20.567], [9.769, 6.023, 20.757], [6.262, 7.8, 18.858], [4.497, 4.202, 17.286], [5.794, 5.981, 16.965], [9.942, 4.233, 17.054], [8.3, 2.522, 22.154], [4.519, 9.519, 20.761], [7.046, 9.517, 20.57], [7.009, 4.274, 22.523], [1.759, 7.771, 22.52], [1.217, 9.745, 14.647], [1.795, 6.019, 20.564], [10.279, 7.82, 16.87], [9.609, 8.77, 15.077], [4.52, 6.02, 20.76], [0.383, 0.776, 21.053], [5.851, 0.697, 18.867], [3.146, 0.934, 18.858], [8.206, 4.022, 17.97], [2.267, 9.615, 18.425], [1.866, 2.507, 18.464], [9.451, 7.771, 22.573], [0.229, 2.402, 17.203], [0.386, 7.772, 21.048], [5.638, 7.77, 21.054], [3.05, 6.02, 22.149], [3.049, 2.522, 22.152], [4.199, 7.77, 22.577], [7.165, 5.941, 18.398], [3.051, 9.519, 22.151], [7.043, 2.521, 20.57], [7.006, 0.771, 22.523], [4.895, 8.011, 16.91], [9.04, 4.734, 13.767], [9.184, 9.262, 17.836], [2.052, 6.129, 15.263], [0.923, 9.892, 16.877], [3.98, 9.87, 17.231], [3.277, 5.704, 16.51], [4.433, 1.094, 17.548], [0.783, 5.723, 16.638], [9.962, 0.538, 17.605], [3.274, 2.529, 16.96]]}, "structure_after_r2SCAN": {"cell_angstrom": [10.5, 10.5, 28.0], "elements": "O O O Si O Si Si Si O O O O O O Si O Si Si O O O O O O Si O Si O O Si Si Si O Si O O O Si Si O O O O O O O O Si O O O Si O Si O O O O O O Si O Si O Si O Si O Si O Si O O O O O O O Hf O O O O O O Hf Hf Hf O Hf O Hf O O Hf O O O O O O O O O O Hf O O Hf O O O O Hf O Hf Hf O O O O Hf O Hf O O Hf O O O Hf Hf O O Hf Hf Hf Hf O Hf Hf O O Hf Al O Al O O O Al O Al O", "tags": "1010001111111110011110001100010101011111001110111010111000000010011100001121121121221222111112221212112112221122111122222121122111112122222122211111111111", "positions_angstrom": [[6.768, 7.471, 11.438], [4.009, 0.845, 6.018], [2.446, 1.932, 10.093], [4.506, 9.771, 6.132], [3.148, 3.468, 6.485], [2.521, 4.906, 7.081], [3.369, 5.124, 10.115], [9.183, 2.943, 9.506], [4.985, 9.705, 12.658], [8.746, 5.895, 10.791], [0.989, 0.388, 11.57], [10.442, 4.806, 12.705], [1.986, 5.082, 10.981], [9.072, 6.223, 14.751], [4.665, 10.223, 11.164], [4.399, 2.02, 8.378], [7.486, 9.611, 6.324], [4.004, 2.265, 9.951], [1.637, 8.806, 12.894], [3.192, 9.64, 10.806], [4.663, 8.344, 14.969], [7.993, 0.663, 6.183], [10.472, 0.589, 6.567], [8.596, 8.468, 5.91], [4.597, 9.816, 14.222], [6.367, 5.147, 10.425], [9.773, 7.464, 6.466], [3.448, 8.718, 5.421], [9.188, 4.302, 8.595], [1.698, 9.405, 11.401], [3.411, 1.947, 7.08], [7.705, 4.678, 11.202], [0.634, 7.739, 5.576], [1.244, 1.939, 11.139], [2.069, 1.305, 7.738], [9.24, 7.739, 12.559], [2.266, 5.218, 13.747], [8.395, 7.415, 11.212], [1.492, 4.54, 12.461], [8.044, 3.217, 10.602], [2.666, 6.396, 6.373], [0.243, 10.16, 8.963], [8.867, 8.519, 10.133], [4.2, 3.776, 10.432], [1.652, 2.899, 12.395], [9.349, 5.873, 6.393], [5.771, 9.745, 10.099], [8.843, 7.701, 14.104], [0.958, 8.309, 10.44], [8.902, 1.745, 8.461], [4.758, 1.331, 11.035], [9.834, 4.478, 7.106], [4.173, 6.376, 10.793], [9.551, 1.732, 14.751], [10.501, 2.584, 10.347], [1.863, 9.152, 7.262], [10.144, 7.732, 8.042], [6.03, 9.548, 5.551], [9.42, 3.087, 6.301], [0.948, 4.583, 7.255], [9.185, 1.55, 6.861], [3.348, 5.159, 8.439], [5.742, 6.628, 10.466], [7.209, 9.273, 7.887], [2.166, 7.961, 6.147], [9.501, 3.416, 15.029], [10.289, 8.654, 9.368], [7.659, 4.591, 12.817], [1.078, 0.036, 7.623], [4.611, 9.432, 7.73], [5.838, 8.989, 8.685], [5.655, 7.423, 9.073], [3.41, 4.356, 18.654], [5.934, 2.446, 16.972], [2.033, 4.298, 22.442], [8.396, 1.192, 13.767], [0.473, 1.07, 14.468], [4.472, 0.789, 22.492], [7.553, 10.254, 14.919], [5.713, 0.333, 14.852], [2.068, 2.552, 20.486], [0.9, 0.724, 18.902], [2.031, 0.798, 22.439], [7.284, 7.793, 22.443], [8.683, 1.012, 18.595], [5.909, 4.292, 20.969], [0.661, 4.295, 20.967], [8.577, 6.041, 22.067], [7.411, 8.433, 14.205], [7.331, 2.456, 18.411], [3.169, 10.478, 14.522], [2.313, 6.054, 18.278], [6.104, 4.273, 18.846], [4.474, 4.291, 22.493], [5.909, 0.79, 20.97], [9.722, 0.794, 22.495], [9.127, 6.477, 17.534], [2.07, 9.543, 20.485], [8.99, 0.936, 16.129], [9.725, 4.293, 22.492], [1.686, 7.813, 15.501], [1.04, 7.745, 18.652], [10.04, 2.546, 20.677], [6.809, 9.288, 16.704], [3.56, 7.701, 18.228], [8.576, 9.541, 22.068], [10.046, 9.546, 20.679], [4.792, 2.541, 20.679], [7.605, 9.685, 18.45], [0.824, 4.377, 18.764], [7.319, 6.044, 20.484], [10.044, 6.044, 20.674], [6.495, 7.82, 18.791], [4.731, 4.219, 17.177], [6.022, 6.004, 16.89], [10.164, 4.25, 16.97], [8.574, 2.543, 22.07], [4.794, 9.54, 20.677], [7.32, 9.538, 20.486], [7.284, 4.295, 22.44], [2.034, 7.792, 22.436], [1.372, 9.772, 14.577], [2.07, 6.04, 20.48], [10.484, 7.837, 16.805], [9.753, 8.76, 15.026], [4.794, 6.041, 20.677], [0.658, 0.797, 20.969], [6.091, 0.721, 18.79], [3.38, 0.952, 18.776], [8.442, 4.047, 17.898], [2.497, 9.624, 18.335], [2.108, 2.522, 18.366], [9.726, 7.791, 22.489], [0.452, 2.42, 17.129], [0.661, 7.792, 20.964], [5.912, 7.79, 20.97], [3.325, 6.04, 22.065], [3.324, 2.542, 22.068], [4.474, 7.79, 22.493], [7.391, 5.956, 18.317], [3.325, 9.54, 22.067], [7.318, 2.541, 20.487], [7.281, 0.792, 22.44], [5.124, 8.017, 16.829], [9.107, 4.74, 13.74], [9.417, 9.283, 17.788], [2.238, 6.159, 15.176], [1.125, 9.924, 16.803], [4.217, 9.878, 17.177], [3.485, 5.708, 16.402], [4.667, 1.11, 17.464], [0.996, 5.74, 16.566], [10.181, 0.556, 17.536], [3.509, 2.536, 16.879]]}, "run_times": ["melt and quench of 2 cells with the learned potential PET-MAD, 64 runs (154 atoms): 1,910 to 7,190 s each on 4 vCPUs (AMD EPYC, Intel Xeon).", "r²SCAN relaxation, 128 runs (154 atoms): 103 to 840 s each on 16 vCPUs (AMD EPYC, Intel Xeon).", "HSE06 single point, 4 runs (154 atoms): 361 to 595 s each on 16 vCPUs (AMD EPYC)."]}